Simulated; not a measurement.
{"film": "amorphous SrTiO₃", "guest": "Mn", "charge": "+2", "method": "Plane-wave PAW DFT in our DFT code, at Γ, in fixed periodic cells with one added atom of the guest. Many starts were proposed by a learned potential, and r²SCAN found every structure here, with a cutoff of 330 eV, coarse grids and a held total spin. Energies are single points at those structures, with a free spin and the program's search for lower electronic states, in r²SCAN, r²SCAN+rVV10 and PBEsol at 570 eV, and in HSE06 and DD-PBE0 at 510 eV. (The cutoffs are smooth, and the program's warnings quote their upper ends, 10% higher.) Another method may prefer another site, spin or path than r²SCAN's. DD-PBE0 is PBE0 with 1/ε∞ of exact exchange, here 0.26. A full shell with a wide gap was tested for a magnetic state only in r²SCAN. There is no spin–orbit coupling, and no thermal or zero-point term. A cell's highest filled and lowest empty Kohn–Sham levels are given where they lie at the guest, shifted for its images, which can put them outside the gap.", "cells": "The film is modelled by 6 periodic cells, with no surface, which were chosen from 8 for a low energy and a wide gap. First the learned potential PET-MAD-S 1.6 quenched them from the melt at a median rate of about 60 K/ps, with springs to keep hot anions from pairing. r²SCAN, in an earlier build of our DFT code, then aged each by keeping whichever of over 100 local disturbances lowered it, and r²SCAN+rVV10 relaxed it to zero stress. This record uses 2 of them.", "check_against_measurements": "This film and charge haven't been checked. In the method's main check, which it missed, singly charged ions' barriers in SiO₂ and As₂Se₃ were about a quarter too low. Six looser comparisons were from 56% too low to 31% too high, and four disputed or doubtful measurements were missed by factors of 2 to 9.", "known_errors": "Cells' barriers scatter by a median 21% of their mean. A missed chain leaves a barrier too high, and a missed site too low. Searched twice as hard from another seed, 11 barriers under 2.8 eV moved by a mean of 7% (37% at worst). Higher ones are usually too high: 11 moved by a mean of 12% (39% at worst), mostly downwards. The RPA, at r²SCAN's structures, differed from 113 full shells' barriers by a mean of 4%, and VASP's r²SCAN from 14 barriers by 1%. In cells four times as large, 9 barriers at charge +1 moved by a mean of 1.4%, and 3 other saddles weren't found again. Real films have rarer and deeper traps, and other defects, than a few small cells do.", "film_alone": {"atoms_in_a_cell": {"O": 63, "Sr": 21, "Ti": 21}, "density_g_per_cm3": 4.22, "r²SCAN_permittivity_at_Γ_as_a_median_of_three_cells": {"static": 15.32, "optical": 3.8}, "gap_at_Γ_eV": {"r²SCAN": 3.57, "r²SCAN+rVV10": 3.56, "PBEsol": 3.17, "HSE06": 4.8, "DD-PBE0": 5.67}}, "definitions": "A cell's barrier is the highest top on the lowest chain of hops found that takes the guest from its lowest site to a site at least 10 Å away, and counts from the lowest site. The search, in r²SCAN, pulled the guest from the low sites in many directions, ran elastic bands between some of them, converged the saddles that mattered, and relaxed to both sides of each. The other methods were run only at the first site and r²SCAN's one or two highest tops, so they can miss their own highest. It's that atom's own barrier, with no field and no other defect. The charge is the whole cell's, and the barrier has no correction for its images. The film's strain energy is that of its atoms as they stand, with the guest taken away, over the untouched film. Its lasting change compares the last site with the first, each emptied and relaxed. Two of the film's atoms count as bonded up to 0.33 Å over their covalent radii's sum, unless both are Si, Ge, B or P and they share two or more N, O or C neighbours. A bond is listed as broken or made only if their distance also changes by over 0.5 Å, and a metal's contacts with metals, Si or Ge aren't listed.", "this_charge's_mean_energy_over_the_stablest_at_mid-gap_eV": {"r²SCAN": 0.17, "HSE06": 0.0}, "mean_barrier_eV": {"r²SCAN": 1.8, "r²SCAN+rVV10": 1.79, "PBEsol": 1.68, "HSE06": 1.78, "DD-PBE0": 1.79}, "methods_spread_percent_of_r²SCAN's": 7, "methods_agree_on_the_cells'_order": true, "rates": {"about": "log₁₀ of the rate a second of such a move, from each method's mean barrier, with an assumed prefactor of 10¹³ a second, no field, and the film and the charge unchanged. An error of 0.2 eV is 1.5 powers of ten at 400 °C.", "100 °C": {"r²SCAN": -11.3, "r²SCAN+rVV10": -11.2, "PBEsol": -9.7, "HSE06": -11.0, "DD-PBE0": -11.2, "r²SCAN's_slowest_and_fastest_cells": [-11.4, -11.2]}, "400 °C": {"r²SCAN": -0.5, "r²SCAN+rVV10": -0.4, "PBEsol": 0.4, "HSE06": -0.3, "DD-PBE0": -0.4, "r²SCAN's_slowest_and_fastest_cells": [-0.5, -0.4]}}, "by_cell": {"cell 1": {"search": "7 paths that a learned potential proposed, 282 pulls and 19 bands met 119 sites and 31 converged saddles, in 11,479 force calls, of which the last 3,771 gained little or nothing.", "barrier_eV": {"r²SCAN": 1.8, "r²SCAN+rVV10": 1.8, "PBEsol": 1.74, "HSE06": 1.81, "DD-PBE0": 1.81}, "r²SCAN": {"lowest_site": {"film's_bonds_changed": {"broken": {"Sr–O": 1}, "made": {"Sr–O": 1}}, "neighbours_Å": "O 1.95, O 1.97, O 2.06, O 2.07", "guest's_Bader_charge_e": 1.39, "cell's_moment_μB": 5.0, "guest's_Hirshfeld_moment_μB": 4.31, "highest_filled_level": {"over_the_film's_valence_edge_eV": 1.07, "share_on_the_guest": 0.59}, "film's_strain_energy_eV": 2.78, "atoms_within_3.6_Å_of_the_guest_xyz": "O 1.16 -0.94 1.25; O 0.46 1.51 -1.18; O -1.17 0.45 1.64; O -0.62 -1.42 -1.38; Ti 0.15 -0.55 2.78; Sr -1.92 2.26 0.25; Ti -2.09 -0.57 -2.13; Sr 1.06 -0.46 -2.98; O -3.05 0.45 -1.00; Sr 1.55 -2.92 -0.19; Ti 2.08 2.51 -0.71; O 1.71 2.79 0.99"}, "highest_top": {"distance_from_the_lowest_site_Å": 4.9, "film's_bonds_changed_since_then": {"broken": {"Sr–O": 3}, "made": {"Sr–O": 2}}, "neighbours_Å": "O 1.91, O 1.99, O 2.09, O 2.41", "guest's_Bader_charge_e": 1.42, "cell's_moment_μB": 5.0, "guest's_Hirshfeld_moment_μB": 4.38, "highest_filled_level": {"over_the_film's_valence_edge_eV": 0.0, "share_on_the_guest": 0.54}, "film's_strain_energy_eV": 2.85, "atoms_within_3.6_Å_of_the_guest_xyz": "O -0.57 0.27 1.81; O 0.49 1.17 -1.53; O -0.13 -1.85 -0.97; O 1.86 -1.42 0.58; O -2.42 1.22 -0.53; Ti -1.63 -1.18 2.05; O -2.56 -1.19 0.57; Sr -1.43 -0.05 -2.59; Ti 0.71 -2.86 0.49; Sr 2.40 -0.45 -1.76; Ti 1.54 2.56 -0.83; O -0.49 -2.63 1.89; Sr -1.41 2.73 1.48; O 3.01 1.61 -0.42"}, "hops": [{"top_eV": 1.14, "neighbours_at_the_top_Å": "O 1.97, O 2.05, O 2.20, O 2.25, Sr 3.31", "next_site_eV": 0.41, "neighbours_there_Å": "O 2.03, O 2.10, O 2.13, O 2.14", "guest_moves_Å": 2.8, "film's_largest_move_Å": 2.5}, {"top_eV": 1.8, "neighbours_at_the_top_Å": "O 1.91, O 1.99, O 2.09, O 2.41", "next_site_eV": 0.96, "neighbours_there_Å": "O 1.98, O 2.12, O 2.16, O 2.17, O 2.19, Sr 2.97", "guest_moves_Å": 3.6, "film's_largest_move_Å": 2.6, "lesser_sites_passed": 4}, {"top_eV": 1.48, "neighbours_at_the_top_Å": "O 1.93, O 1.97, O 2.01, O 2.36", "next_site_eV": 0.6, "neighbours_there_Å": "O 1.93, O 2.04, O 2.10, O 2.22", "guest_moves_Å": 3.6, "film's_largest_move_Å": 1.6, "lesser_sites_passed": 3}, {"top_eV": 1.58, "neighbours_at_the_top_Å": "O 1.97, O 1.98, O 2.04", "next_site_eV": 0.39, "neighbours_there_Å": "O 1.99, O 2.00, O 2.06, O 2.08", "guest_moves_Å": 4.0, "film's_largest_move_Å": 2.1, "lesser_sites_passed": 4}, {"top_eV": 0.87, "neighbours_at_the_top_Å": "O 2.04, O 2.17, O 2.21, O 2.27, Sr 3.10", "next_site_eV": 0.33, "neighbours_there_Å": "O 1.96, O 2.02, O 2.04, O 2.23, Sr 3.11", "guest_moves_Å": 2.5, "film's_largest_move_Å": 1.4, "lesser_sites_passed": 1}, {"top_eV": 1.66, "neighbours_at_the_top_Å": "O 1.88, O 2.02, O 2.12, O 2.20, Sr 3.10", "next_site_eV": 1.47, "neighbours_there_Å": "O 1.94, O 2.07, O 2.10, O 2.16, O 2.31, Sr 2.86", "guest_moves_Å": 2.3, "film's_largest_move_Å": 1.4}], "film's_bonds_changed_at_the_end": {"broken": {"Sr–O": 2, "Ti–O": 1}, "made": {"Sr–O": 1}}, "lasting_change_in_the_film_eV": 0.0}}, "cell 2": {"search": "333 pulls and 18 bands met 85 sites and 29 converged saddles, in 9,320 force calls, of which the last 3,820 gained little or nothing.", "barrier_eV": {"r²SCAN": 1.79, "r²SCAN+rVV10": 1.79, "PBEsol": 1.62, "HSE06": 1.76, "DD-PBE0": 1.77}, "r²SCAN": {"lowest_site": {"film's_bonds_changed": "none", "neighbours_Å": "O 2.01, O 2.06, O 2.08, O 2.11, O 2.20", "guest's_Bader_charge_e": 1.46, "cell's_moment_μB": 5.0, "guest's_Hirshfeld_moment_μB": 4.35, "highest_filled_level": {"over_the_film's_valence_edge_eV": 1.38, "share_on_the_guest": 0.58}, "film's_strain_energy_eV": 2.23, "atoms_within_3.6_Å_of_the_guest_xyz": "O 0.45 -1.51 -1.24; O -1.36 -1.14 1.05; O 1.46 -0.57 1.36; O 0.57 1.14 -1.67; O -0.63 1.27 1.69; Ti 0.05 -0.86 2.61; Ti 1.06 -0.46 -2.63; Ti -2.38 0.42 1.74; Sr -0.51 3.17 0.11; O -2.96 1.26 0.14; Sr 3.53 -0.22 -0.13"}, "highest_top": {"distance_from_the_lowest_site_Å": 9.4, "film's_bonds_changed_since_then": {"broken": {"Sr–O": 9, "Ti–O": 2}, "made": {"Sr–O": 8, "Ti–O": 1}}, "neighbours_Å": "O 1.93, O 2.04, O 2.15, O 2.17, Sr 2.94", "guest's_Bader_charge_e": 1.42, "cell's_moment_μB": 5.0, "guest's_Hirshfeld_moment_μB": 4.35, "highest_filled_level": {"over_the_film's_valence_edge_eV": 0.79, "share_on_the_guest": 0.56}, "film's_strain_energy_eV": 3.12, "atoms_within_3.6_Å_of_the_guest_xyz": "O -1.12 1.39 0.73; O 1.30 -1.28 0.92; O -1.82 -0.97 -0.59; O 1.92 0.95 -0.36; O 0.24 -0.49 -2.63; Ti -2.68 0.33 0.83; Ti 2.74 -0.77 -0.05; O -1.63 -0.88 2.19; Sr 0.29 -2.63 -1.27; Sr -1.91 0.99 -2.31; Sr 1.59 1.77 2.14; Ti 1.89 2.69 -1.21"}, "hops": [{"top_eV": 1.01, "neighbours_at_the_top_Å": "O 1.97, O 2.07, O 2.19, O 2.52, O 2.60", "next_site_eV": 0.6, "neighbours_there_Å": "O 1.95, O 2.09, O 2.13, O 2.18, O 2.39", "guest_moves_Å": 2.5, "film's_largest_move_Å": 1.1, "lesser_sites_passed": 2}, {"top_eV": 1.67, "neighbours_at_the_top_Å": "O 1.93, O 1.94, O 2.04, Sr 2.82", "next_site_eV": 0.2, "neighbours_there_Å": "O 2.02, O 2.03, O 2.06, O 2.15, O 2.38", "guest_moves_Å": 3.9, "film's_largest_move_Å": 0.8, "lesser_sites_passed": 3}, {"top_eV": 1.23, "neighbours_at_the_top_Å": "O 2.04, O 2.08, O 2.08, O 2.14, O 2.34, O 2.59", "next_site_eV": 1.08, "neighbours_there_Å": "O 2.04, O 2.05, O 2.08, O 2.10, O 2.16", "guest_moves_Å": 2.0, "film's_largest_move_Å": 1.4, "lesser_sites_passed": 2}, {"top_eV": 1.79, "neighbours_at_the_top_Å": "O 1.93, O 2.04, O 2.15, O 2.17, Sr 2.94", "next_site_eV": 0.94, "neighbours_there_Å": "O 1.93, O 1.94, O 2.09, O 2.13, O 2.60, Sr 2.96", "guest_moves_Å": 4.5, "film's_largest_move_Å": 1.6, "lesser_sites_passed": 4}], "film's_bonds_changed_at_the_end": {"broken": {"Sr–O": 3}, "made": {"Sr–O": 3}}, "lasting_change_in_the_film_eV": 0.0}}}, "doubts": ["Some of these results are doubtful; see the notes after them."], "notes_on_the_results": {"doubts": ["In cell 1 the guest leaves the film damaged, so a lower way probably exists, which may be a collective one."]}, "run_times": ["further relaxations at one charge, in r²SCAN at the searches' cutoff, in our DFT code, 2 runs (106 atoms): 124 to 171 s each on one H100.", "a stretch of the search for hops, in r²SCAN at the searches' cutoff, in our DFT code, 3 runs (106 atoms): 655 to 1,775 s each on one H100.", "searches for saddles and their ends with a learned potential, and not DFT, 2 runs (106 atoms): 515 to 557 s each on one shared H100.", "saddles from proposed paths, in r²SCAN at the searches' cutoff, in our DFT code (106 atoms): 202 s on one H100.", "bands that could complete a lower chain, in r²SCAN at the searches' cutoff, in our DFT code, 2 runs (106 atoms): 47 to 52 s each on one H100.", "single points in r²SCAN, with the search for lower states, in our DFT code, 7 runs (105 to 106 atoms): 84 to 820 s each on 8 vCPUs (AMD EPYC 9755).", "single points in r²SCAN, then r²SCAN+rVV10, then PBEsol, with the search for lower states, in our DFT code, 6 runs (106 atoms): 247 to 406 s each on 8 vCPUs (AMD EPYC 9755).", "single points in HSE06, then DD-PBE0, with the search for lower states, in our DFT code, 6 runs (106 atoms): 28 to 39 s each on one H100.", "relaxations of the film with the guest taken out, in r²SCAN at the searches' cutoff, in our DFT code, 2 runs (105 atoms): 381 to 382 s each on 4 vCPUs (AMD EPYC 9755)."]}